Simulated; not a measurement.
{"series": "on several surfaces: first SiH₂(NHtBu)₂ binds at X–H and loses NHtBu as tBuNH₂; and in this step N₂H₄ replaces the grafted group's NHtBu with NHNH₂, releasing tBuNH₂", "what_changes": "the surface", "about": "These values are gathered from the members' own records, and the series may have further members that aren't given here. A pair of members is compared in the methods that have both. The methods disagree on it if two put it in opposite orders, each by more than any stated margin, and it's otherwise too close to tell if one is within that margin. Signs are counted likewise. A percentage is null where the mean size is within the margin. Agreement between methods doesn't show that they're right.", "quantities": [{"quantity": "the barrier from the lowest earlier minimum on the surface to the saddle, in eV", "methods_and_checks": ["Plane-wave PAW DFT on slabs in VASP 6.6.1, with no zero-point terms. A learned potential proposed the structures, r²SCAN+rVV10 converged them, and any other method is a single point on those. This sort of step missed our check against measurements. Against 4 measured apparent activation energies, of silanes with silica's OH and of water with Al–CH₃, with zero-point terms added, r²SCAN+rVV10 was off by 0.27 eV on average (31% of their mean size), and too low in 2. On the same structures the error was 0.26 eV (30%) in HSE06-D3(BJ), 0.28 eV (33%) in rev-vdW-DF2, 0.48 eV (56%) in RPBE. Of 5 differences over 0.3 eV between those cases, r²SCAN+rVV10 had the right sign in 3, and was off by 0.45 eV (55%) on average. One reference was measured in supercritical CO₂, and one is our slope through two measured rates. No barrier of a metal precursor, or on a nitride, was checked. As a rough test of energies, one molecule's ligand exchanges in r²SCAN+rVV10 released this share of a whole cycle's measured heat, which includes the film's condensation: 72% for Al₂O₃. These checks, and any counts of repeated searches, are from calculations in our DFT code, another code. On our DFT code's structures for 81 cases, VASP's barriers and energies differed from that code's by a mean 0.016 eV in r²SCAN+rVV10 (1.4% of their mean size), by 0.009 eV or less in HSE06-D3(BJ) and RPBE (under 1%), and by 0.031 eV in rev-vdW-DF2 (3%). In the 38 quickest of 64 cases that were repeated whole, r²SCAN+rVV10's values differed by a median 0.013 eV (1%). But three of those searches ended with another path or site, and had values up to fourfold, or 1.5 eV, apart. RPBE has no dispersion term, so can put a state that dispersion binds, as it does a large adsorbed molecule, far too high. The methods' agreement is therefore also counted without it. A value “on a cluster” is a hybrid's on the slab, corrected to the named method on a cluster that is cut from it, and so isn't independent of that hybrid's."], "members": [{"member": "α-cristobalite SiO₂(101) with 4.9 single silanols per nm²", "r²SCAN+rVV10": 0.57, "CCSD(T) on a cluster": 0.77, "HSE06-D3(BJ)": 0.69, "rev-vdW-DF2": 0.58, "RPBE": 0.88, "ωB97M-V on a cluster": 0.74}, {"member": "β-Si₃N₄(0001) with 6.0 NH₂ and 6.0 NH per nm²", "r²SCAN+rVV10": 1.16, "CCSD(T) on a cluster": 1.34, "HSE06-D3(BJ)": 1.2, "rev-vdW-DF2": 1.08, "RPBE": 1.18, "ωB97M-V on a cluster": 1.33}], "agreement": {"margin": 0.03, "all methods but CCSD(T) on a cluster and RPBE and ωB97M-V on a cluster": {"on_each_member's_sign": {"agree": 2, "disagree": 0}, "on_each_pair's_order": {"agree": 1, "disagree": 0}}, "all methods": {"on_each_member's_sign": {"agree": 2, "disagree": 0}, "on_each_pair's_order": {"agree": 1, "disagree": 0}}, "HSE06-D3(BJ) against r²SCAN+rVV10": {"on_each_member's_sign": {"agree": 2, "disagree": 0}, "on_each_pair's_order": {"agree": 1, "disagree": 0}, "mean_difference": 0.08, "mean_absolute_difference_as_percent_of_the_mean_size": 9.2, "mean_absolute_difference_in_changes_between_members_as_percent_of_their_mean_size": 13.6}, "rev-vdW-DF2 against r²SCAN+rVV10": {"on_each_member's_sign": {"agree": 2, "disagree": 0}, "on_each_pair's_order": {"agree": 1, "disagree": 0}, "mean_difference": -0.035, "mean_absolute_difference_as_percent_of_the_mean_size": 5.2, "mean_absolute_difference_in_changes_between_members_as_percent_of_their_mean_size": 15.3}, "CCSD(T) on a cluster against r²SCAN+rVV10": {"on_each_member's_sign": {"agree": 2, "disagree": 0}, "on_each_pair's_order": {"agree": 1, "disagree": 0}, "mean_difference": 0.19, "mean_absolute_difference_as_percent_of_the_mean_size": 22.0, "mean_absolute_difference_in_changes_between_members_as_percent_of_their_mean_size": 3.4}, "RPBE against r²SCAN+rVV10": {"on_each_member's_sign": {"agree": 2, "disagree": 0}, "on_each_pair's_order": {"agree": 1, "disagree": 0}, "mean_difference": 0.165, "mean_absolute_difference_as_percent_of_the_mean_size": 19.1, "mean_absolute_difference_in_changes_between_members_as_percent_of_their_mean_size": 49.2}, "ωB97M-V on a cluster against r²SCAN+rVV10": {"on_each_member's_sign": {"agree": 2, "disagree": 0}, "on_each_pair's_order": {"agree": 1, "disagree": 0}, "mean_difference": 0.17, "mean_absolute_difference_as_percent_of_the_mean_size": 19.7, "mean_absolute_difference_in_changes_between_members_as_percent_of_their_mean_size": 0.0}}}, {"quantity": "the largest rise on the whole way from the reactants to the products, any desorption included, in eV", "methods_and_checks": ["Plane-wave PAW DFT on slabs in VASP 6.6.1, with no zero-point terms. A learned potential proposed the structures, r²SCAN+rVV10 converged them, and any other method is a single point on those. This sort of step missed our check against measurements. Against 4 measured apparent activation energies, of silanes with silica's OH and of water with Al–CH₃, with zero-point terms added, r²SCAN+rVV10 was off by 0.27 eV on average (31% of their mean size), and too low in 2. On the same structures the error was 0.26 eV (30%) in HSE06-D3(BJ), 0.28 eV (33%) in rev-vdW-DF2, 0.48 eV (56%) in RPBE. Of 5 differences over 0.3 eV between those cases, r²SCAN+rVV10 had the right sign in 3, and was off by 0.45 eV (55%) on average. One reference was measured in supercritical CO₂, and one is our slope through two measured rates. No barrier of a metal precursor, or on a nitride, was checked. As a rough test of energies, one molecule's ligand exchanges in r²SCAN+rVV10 released this share of a whole cycle's measured heat, which includes the film's condensation: 72% for Al₂O₃. These checks, and any counts of repeated searches, are from calculations in our DFT code, another code. On our DFT code's structures for 81 cases, VASP's barriers and energies differed from that code's by a mean 0.016 eV in r²SCAN+rVV10 (1.4% of their mean size), by 0.009 eV or less in HSE06-D3(BJ) and RPBE (under 1%), and by 0.031 eV in rev-vdW-DF2 (3%). In the 38 quickest of 64 cases that were repeated whole, r²SCAN+rVV10's values differed by a median 0.013 eV (1%). But three of those searches ended with another path or site, and had values up to fourfold, or 1.5 eV, apart. RPBE has no dispersion term, so can put a state that dispersion binds, as it does a large adsorbed molecule, far too high. The methods' agreement is therefore also counted without it. A value “on a cluster” is a hybrid's on the slab, corrected to the named method on a cluster that is cut from it, and so isn't independent of that hybrid's."], "members": [{"member": "α-cristobalite SiO₂(101) with 4.9 single silanols per nm²", "r²SCAN+rVV10": 1.17, "CCSD(T) on a cluster": 1.17, "HSE06-D3(BJ)": 1.19, "rev-vdW-DF2": 1.12, "RPBE": 0.88, "ωB97M-V on a cluster": 1.18}, {"member": "β-Si₃N₄(0001) with 6.0 NH₂ and 6.0 NH per nm²", "r²SCAN+rVV10": 1.16, "CCSD(T) on a cluster": 1.34, "HSE06-D3(BJ)": 1.2, "rev-vdW-DF2": 1.08, "RPBE": 1.21, "ωB97M-V on a cluster": 1.33}], "agreement": {"margin": 0.03, "all methods but CCSD(T) on a cluster and RPBE and ωB97M-V on a cluster": {"on_each_member's_sign": {"agree": 2, "disagree": 0}, "on_each_pair's_order": {"agree": 0, "disagree": 0, "too_close_to_tell": 1}}, "all methods": {"on_each_member's_sign": {"agree": 2, "disagree": 0}, "on_each_pair's_order": {"agree": 0, "disagree": 1}}, "HSE06-D3(BJ) against r²SCAN+rVV10": {"on_each_member's_sign": {"agree": 2, "disagree": 0}, "on_each_pair's_order": {"agree": 0, "disagree": 0, "too_close_to_tell": 1}, "mean_difference": 0.03, "mean_absolute_difference_as_percent_of_the_mean_size": 2.6, "mean_absolute_difference_in_changes_between_members_as_percent_of_their_mean_size": null}, "rev-vdW-DF2 against r²SCAN+rVV10": {"on_each_member's_sign": {"agree": 2, "disagree": 0}, "on_each_pair's_order": {"agree": 0, "disagree": 0, "too_close_to_tell": 1}, "mean_difference": -0.065, "mean_absolute_difference_as_percent_of_the_mean_size": 5.6, "mean_absolute_difference_in_changes_between_members_as_percent_of_their_mean_size": null}, "CCSD(T) on a cluster against r²SCAN+rVV10": {"on_each_member's_sign": {"agree": 2, "disagree": 0}, "on_each_pair's_order": {"agree": 0, "disagree": 0, "too_close_to_tell": 1}, "mean_difference": 0.09, "mean_absolute_difference_as_percent_of_the_mean_size": 7.7, "mean_absolute_difference_in_changes_between_members_as_percent_of_their_mean_size": null}, "RPBE against r²SCAN+rVV10": {"on_each_member's_sign": {"agree": 2, "disagree": 0}, "on_each_pair's_order": {"agree": 0, "disagree": 0, "too_close_to_tell": 1}, "mean_difference": -0.12, "mean_absolute_difference_as_percent_of_the_mean_size": 14.6, "mean_absolute_difference_in_changes_between_members_as_percent_of_their_mean_size": null}, "ωB97M-V on a cluster against r²SCAN+rVV10": {"on_each_member's_sign": {"agree": 2, "disagree": 0}, "on_each_pair's_order": {"agree": 0, "disagree": 0, "too_close_to_tell": 1}, "mean_difference": 0.09, "mean_absolute_difference_as_percent_of_the_mean_size": 7.7, "mean_absolute_difference_in_changes_between_members_as_percent_of_their_mean_size": null}}}, {"quantity": "the saddle's energy from the gas, in eV", "methods_and_checks": ["Plane-wave PAW DFT on slabs in VASP 6.6.1, with no zero-point terms. A learned potential proposed the structures, r²SCAN+rVV10 converged them, and any other method is a single point on those. This sort of step missed our check against measurements. Against 4 measured apparent activation energies, of silanes with silica's OH and of water with Al–CH₃, with zero-point terms added, r²SCAN+rVV10 was off by 0.27 eV on average (31% of their mean size), and too low in 2. On the same structures the error was 0.26 eV (30%) in HSE06-D3(BJ), 0.28 eV (33%) in rev-vdW-DF2, 0.48 eV (56%) in RPBE. Of 5 differences over 0.3 eV between those cases, r²SCAN+rVV10 had the right sign in 3, and was off by 0.45 eV (55%) on average. One reference was measured in supercritical CO₂, and one is our slope through two measured rates. No barrier of a metal precursor, or on a nitride, was checked. As a rough test of energies, one molecule's ligand exchanges in r²SCAN+rVV10 released this share of a whole cycle's measured heat, which includes the film's condensation: 72% for Al₂O₃. These checks, and any counts of repeated searches, are from calculations in our DFT code, another code. On our DFT code's structures for 81 cases, VASP's barriers and energies differed from that code's by a mean 0.016 eV in r²SCAN+rVV10 (1.4% of their mean size), by 0.009 eV or less in HSE06-D3(BJ) and RPBE (under 1%), and by 0.031 eV in rev-vdW-DF2 (3%). In the 38 quickest of 64 cases that were repeated whole, r²SCAN+rVV10's values differed by a median 0.013 eV (1%). But three of those searches ended with another path or site, and had values up to fourfold, or 1.5 eV, apart. RPBE has no dispersion term, so can put a state that dispersion binds, as it does a large adsorbed molecule, far too high. The methods' agreement is therefore also counted without it. A value “on a cluster” is a hybrid's on the slab, corrected to the named method on a cluster that is cut from it, and so isn't independent of that hybrid's."], "members": [{"member": "α-cristobalite SiO₂(101) with 4.9 single silanols per nm²", "r²SCAN+rVV10": -0.35, "CCSD(T) on a cluster": -0.12, "HSE06-D3(BJ)": -0.21, "rev-vdW-DF2": -0.3, "RPBE": 0.55, "ωB97M-V on a cluster": -0.15}, {"member": "β-Si₃N₄(0001) with 6.0 NH₂ and 6.0 NH per nm²", "r²SCAN+rVV10": 0.67, "CCSD(T) on a cluster": 0.89, "HSE06-D3(BJ)": 0.76, "rev-vdW-DF2": 0.65, "RPBE": 1.21, "ωB97M-V on a cluster": 0.89}], "agreement": {"margin": 0.03, "all methods but CCSD(T) on a cluster and RPBE and ωB97M-V on a cluster": {"on_each_member's_sign": {"agree": 2, "disagree": 0}, "on_each_pair's_order": {"agree": 1, "disagree": 0}}, "all methods": {"on_each_member's_sign": {"agree": 1, "disagree": 1}, "on_each_pair's_order": {"agree": 1, "disagree": 0}}, "HSE06-D3(BJ) against r²SCAN+rVV10": {"on_each_member's_sign": {"agree": 2, "disagree": 0}, "on_each_pair's_order": {"agree": 1, "disagree": 0}, "mean_difference": 0.115, "mean_absolute_difference_as_percent_of_the_mean_size": 22.5, "mean_absolute_difference_in_changes_between_members_as_percent_of_their_mean_size": 4.9}, "rev-vdW-DF2 against r²SCAN+rVV10": {"on_each_member's_sign": {"agree": 2, "disagree": 0}, "on_each_pair's_order": {"agree": 1, "disagree": 0}, "mean_difference": 0.015, "mean_absolute_difference_as_percent_of_the_mean_size": 6.9, "mean_absolute_difference_in_changes_between_members_as_percent_of_their_mean_size": 6.9}, "CCSD(T) on a cluster against r²SCAN+rVV10": {"on_each_member's_sign": {"agree": 2, "disagree": 0}, "on_each_pair's_order": {"agree": 1, "disagree": 0}, "mean_difference": 0.225, "mean_absolute_difference_as_percent_of_the_mean_size": 44.1, "mean_absolute_difference_in_changes_between_members_as_percent_of_their_mean_size": 1.0}, "RPBE against r²SCAN+rVV10": {"on_each_member's_sign": {"agree": 1, "disagree": 1}, "on_each_pair's_order": {"agree": 1, "disagree": 0}, "mean_difference": 0.72, "mean_absolute_difference_as_percent_of_the_mean_size": 141.2, "mean_absolute_difference_in_changes_between_members_as_percent_of_their_mean_size": 35.3}, "ωB97M-V on a cluster against r²SCAN+rVV10": {"on_each_member's_sign": {"agree": 2, "disagree": 0}, "on_each_pair's_order": {"agree": 1, "disagree": 0}, "mean_difference": 0.21, "mean_absolute_difference_as_percent_of_the_mean_size": 41.2, "mean_absolute_difference_in_changes_between_members_as_percent_of_their_mean_size": 2.0}}}, {"quantity": "the adsorption energy, in eV", "methods_and_checks": ["Plane-wave PAW DFT on slabs in VASP 6.6.1, with no zero-point terms. A learned potential proposed the structures, r²SCAN+rVV10 converged them, and any other method is a single point on those. This sort of step missed our check against measurements. Against 4 measured apparent activation energies, of silanes with silica's OH and of water with Al–CH₃, with zero-point terms added, r²SCAN+rVV10 was off by 0.27 eV on average (31% of their mean size), and too low in 2. On the same structures the error was 0.26 eV (30%) in HSE06-D3(BJ), 0.28 eV (33%) in rev-vdW-DF2, 0.48 eV (56%) in RPBE. Of 5 differences over 0.3 eV between those cases, r²SCAN+rVV10 had the right sign in 3, and was off by 0.45 eV (55%) on average. One reference was measured in supercritical CO₂, and one is our slope through two measured rates. No barrier of a metal precursor, or on a nitride, was checked. As a rough test of energies, one molecule's ligand exchanges in r²SCAN+rVV10 released this share of a whole cycle's measured heat, which includes the film's condensation: 72% for Al₂O₃. These checks, and any counts of repeated searches, are from calculations in our DFT code, another code. On our DFT code's structures for 81 cases, VASP's barriers and energies differed from that code's by a mean 0.016 eV in r²SCAN+rVV10 (1.4% of their mean size), by 0.009 eV or less in HSE06-D3(BJ) and RPBE (under 1%), and by 0.031 eV in rev-vdW-DF2 (3%). In the 38 quickest of 64 cases that were repeated whole, r²SCAN+rVV10's values differed by a median 0.013 eV (1%). But three of those searches ended with another path or site, and had values up to fourfold, or 1.5 eV, apart. RPBE has no dispersion term, so can put a state that dispersion binds, as it does a large adsorbed molecule, far too high. The methods' agreement is therefore also counted without it. A value “on a cluster” is a hybrid's on the slab, corrected to the named method on a cluster that is cut from it, and so isn't independent of that hybrid's."], "members": [{"member": "α-cristobalite SiO₂(101) with 4.9 single silanols per nm²", "r²SCAN+rVV10": -0.93, "CCSD(T) on a cluster": -0.89, "HSE06-D3(BJ)": -0.9, "rev-vdW-DF2": -0.88, "RPBE": -0.33, "ωB97M-V on a cluster": -0.89}, {"member": "β-Si₃N₄(0001) with 6.0 NH₂ and 6.0 NH per nm²", "r²SCAN+rVV10": -0.49, "CCSD(T) on a cluster": -0.44, "HSE06-D3(BJ)": -0.44, "rev-vdW-DF2": -0.43, "RPBE": 0.03, "ωB97M-V on a cluster": -0.44}], "agreement": {"margin": 0.03, "all methods but CCSD(T) on a cluster and RPBE and ωB97M-V on a cluster": {"on_each_member's_sign": {"agree": 2, "disagree": 0}, "on_each_pair's_order": {"agree": 1, "disagree": 0}}, "all methods": {"on_each_member's_sign": {"agree": 1, "disagree": 0, "too_close_to_tell": 1}, "on_each_pair's_order": {"agree": 1, "disagree": 0}}, "HSE06-D3(BJ) against r²SCAN+rVV10": {"on_each_member's_sign": {"agree": 2, "disagree": 0}, "on_each_pair's_order": {"agree": 1, "disagree": 0}, "mean_difference": 0.04, "mean_absolute_difference_as_percent_of_the_mean_size": 5.6, "mean_absolute_difference_in_changes_between_members_as_percent_of_their_mean_size": 4.5}, "rev-vdW-DF2 against r²SCAN+rVV10": {"on_each_member's_sign": {"agree": 2, "disagree": 0}, "on_each_pair's_order": {"agree": 1, "disagree": 0}, "mean_difference": 0.055, "mean_absolute_difference_as_percent_of_the_mean_size": 7.7, "mean_absolute_difference_in_changes_between_members_as_percent_of_their_mean_size": 2.3}, "CCSD(T) on a cluster against r²SCAN+rVV10": {"on_each_member's_sign": {"agree": 2, "disagree": 0}, "on_each_pair's_order": {"agree": 1, "disagree": 0}, "mean_difference": 0.045, "mean_absolute_difference_as_percent_of_the_mean_size": 6.3, "mean_absolute_difference_in_changes_between_members_as_percent_of_their_mean_size": 2.3}, "RPBE against r²SCAN+rVV10": {"on_each_member's_sign": {"agree": 1, "disagree": 0, "too_close_to_tell": 1}, "on_each_pair's_order": {"agree": 1, "disagree": 0}, "mean_difference": 0.56, "mean_absolute_difference_as_percent_of_the_mean_size": 78.9, "mean_absolute_difference_in_changes_between_members_as_percent_of_their_mean_size": 18.2}, "ωB97M-V on a cluster against r²SCAN+rVV10": {"on_each_member's_sign": {"agree": 2, "disagree": 0}, "on_each_pair's_order": {"agree": 1, "disagree": 0}, "mean_difference": 0.045, "mean_absolute_difference_as_percent_of_the_mean_size": 6.3, "mean_absolute_difference_in_changes_between_members_as_percent_of_their_mean_size": 2.3}}}, {"quantity": "the reaction energy, in eV", "methods_and_checks": ["Plane-wave PAW DFT on slabs in VASP 6.6.1, with no zero-point terms. A learned potential proposed the structures, r²SCAN+rVV10 converged them, and any other method is a single point on those. This sort of step missed our check against measurements. Against 4 measured apparent activation energies, of silanes with silica's OH and of water with Al–CH₃, with zero-point terms added, r²SCAN+rVV10 was off by 0.27 eV on average (31% of their mean size), and too low in 2. On the same structures the error was 0.26 eV (30%) in HSE06-D3(BJ), 0.28 eV (33%) in rev-vdW-DF2, 0.48 eV (56%) in RPBE. Of 5 differences over 0.3 eV between those cases, r²SCAN+rVV10 had the right sign in 3, and was off by 0.45 eV (55%) on average. One reference was measured in supercritical CO₂, and one is our slope through two measured rates. No barrier of a metal precursor, or on a nitride, was checked. As a rough test of energies, one molecule's ligand exchanges in r²SCAN+rVV10 released this share of a whole cycle's measured heat, which includes the film's condensation: 72% for Al₂O₃. These checks, and any counts of repeated searches, are from calculations in our DFT code, another code. On our DFT code's structures for 81 cases, VASP's barriers and energies differed from that code's by a mean 0.016 eV in r²SCAN+rVV10 (1.4% of their mean size), by 0.009 eV or less in HSE06-D3(BJ) and RPBE (under 1%), and by 0.031 eV in rev-vdW-DF2 (3%). In the 38 quickest of 64 cases that were repeated whole, r²SCAN+rVV10's values differed by a median 0.013 eV (1%). But three of those searches ended with another path or site, and had values up to fourfold, or 1.5 eV, apart. RPBE has no dispersion term, so can put a state that dispersion binds, as it does a large adsorbed molecule, far too high. The methods' agreement is therefore also counted without it. A value “on a cluster” is a hybrid's on the slab, corrected to the named method on a cluster that is cut from it, and so isn't independent of that hybrid's."], "members": [{"member": "α-cristobalite SiO₂(101) with 4.9 single silanols per nm²", "r²SCAN+rVV10": -0.03, "HSE06-D3(BJ)": 0.01, "rev-vdW-DF2": -0.04, "RPBE": -0.35}, {"member": "β-Si₃N₄(0001) with 6.0 NH₂ and 6.0 NH per nm²", "r²SCAN+rVV10": -0.06, "HSE06-D3(BJ)": 0.02, "rev-vdW-DF2": -0.05, "RPBE": -0.26}], "agreement": {"margin": 0.03, "all methods but RPBE": {"on_each_member's_sign": {"agree": 0, "disagree": 0, "too_close_to_tell": 2}, "on_each_pair's_order": {"agree": 0, "disagree": 0, "too_close_to_tell": 1}}, "all methods": {"on_each_member's_sign": {"agree": 0, "disagree": 0, "too_close_to_tell": 2}, "on_each_pair's_order": {"agree": 0, "disagree": 0, "too_close_to_tell": 1}}, "HSE06-D3(BJ) against r²SCAN+rVV10": {"on_each_member's_sign": {"agree": 0, "disagree": 0, "too_close_to_tell": 2}, "on_each_pair's_order": {"agree": 0, "disagree": 0, "too_close_to_tell": 1}, "mean_difference": 0.06, "mean_absolute_difference_as_percent_of_the_mean_size": 133.3, "mean_absolute_difference_in_changes_between_members_as_percent_of_their_mean_size": null}, "rev-vdW-DF2 against r²SCAN+rVV10": {"on_each_member's_sign": {"agree": 1, "disagree": 0, "too_close_to_tell": 1}, "on_each_pair's_order": {"agree": 0, "disagree": 0, "too_close_to_tell": 1}, "mean_difference": 0.0, "mean_absolute_difference_as_percent_of_the_mean_size": 22.2, "mean_absolute_difference_in_changes_between_members_as_percent_of_their_mean_size": null}, "RPBE against r²SCAN+rVV10": {"on_each_member's_sign": {"agree": 1, "disagree": 0, "too_close_to_tell": 1}, "on_each_pair's_order": {"agree": 0, "disagree": 0, "too_close_to_tell": 1}, "mean_difference": -0.26, "mean_absolute_difference_as_percent_of_the_mean_size": 577.8, "mean_absolute_difference_in_changes_between_members_as_percent_of_their_mean_size": null}}}]}